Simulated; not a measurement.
{"material": "amorphous SiO₂/largely crystalline HfO₂ with an oxide layer of 50% Mg and 50% Tm, at 3.6×10¹⁴ cations/cm²", "family": "thinner and thicker dipole layers between amorphous silica and largely crystalline hafnia", "design": {"dopant": "Mg", "codopant": "Tm", "share": 50, "cations": 4}, "added_cations_1e14_per_cm2": {"Mg": 1.81, "Tm": 1.81}, "method": "Learned potentials made this structure. NEP89 quenched the two films, and PET-MAD relaxed them, and then, with every mass set to 25 u, melted the middle of the stack at 5000 K, held it at 3200 K for 4.5 ps, cooled it to 1400 K in 9 ps and then to 100 K, and relaxed it. r²SCAN in our DFT code at 500 eV (PAW, Γ point, dipole correction) then relaxed it for up to 12 steps, towards 0.12 eV/Å. Atoms tagged 0 stayed where the potentials put them, and those tagged 2 moved as one body. The undoped stacks' and crystalline oxides' values were calculated beforehand in our DFT code, with the same PAW files. A threshold shift is the vacuum step of a blank, which is the same stack with a layer of HfO₂, less this stack's. The learned potential is poor for open 4f shells, so it melted Lu in place of Tm, and only the DFT relaxation tells the two apart. There Tm is trivalent, with its 4f electrons held in the core, so their levels are left out of the gap. The blank's layer has as many cations as this one. What HSE06 adds to the blank is taken from a blank with eight. No cell was tested for whether bonds still join the silica to the hafnia.", "check_against_measurements": "At this dose the method failed its check. With La, Al and Y, mean shifts from the blank were 0.165 V off, where predicting no shift gives 0.166, though the three came out in the measured order. From the stack with no layer, which wasn't the check's zero, they were 0.05 V off. The measured values were interpolated or scaled from other doses, and the other elements and quantities are unchecked at this one. Measured with Mg alone, in other stacks: −0.2 V (Ritzenthaler et al., ICICDT 2015) and −0.5 V (Sato et al., VLSI Symposium 2008), both at unknown doses. No measured shift was compared for Tm.", "limits": "There is no silicon channel, gate metal or fixed charge, and the layer was put at the interface by hand. The potentials have no explicit long-range electrostatics. PET-MAD's energies favour large dipoles more than r²SCAN's do, so it probably exaggerates differences between layers. The slab's free faces can set its gap. The melt's height is fixed by an assumed volume for each oxide, which the added thickness mostly repeats.", "note": "This is one small glass. Its step scatters from glass to glass by 0.6 to 1.2 V, depending on the layer, so only the mean of many is a prediction. A state's shares are as our DFT code divides it among the atoms, and another division would give other shares.", "caution": "Some of these results are doubtful; see the notes after them.", "zero_of_the_shifts": "The blank only adds HfO₂ to HfO₂, which should shift nothing, yet its vacuum step lies 0.21 ± 0.05 V from that of the stack with no layer, for an unknown cause. So the zero of these shifts is unsure by about that much, and those from the blank were mostly more negative than the measured ones.", "threshold_shift_of_all_cells_V": {"mean": -0.26, "standard_error": 0.084, "cells": 127, "mean_from_the_stack_with_no_layer": -0.047}, "r2SCAN": {"vacuum_step_hafnia_less_silica_eV": 1.179, "slab_gap_eV": 2.929, "highest_filled_state_shares": {"O": 0.96, "Si": 0.0, "Hf": 0.04, "Tm": 0.0, "Mg": 0.0}, "lowest_empty_state_shares": {"O": 0.69, "Si": 0.23, "Hf": 0.01, "Tm": 0.0, "Mg": 0.06}, "threshold_shift_V": -2.45, "largest_force_left_eV_per_angstrom": 0.065, "dopants": {"Mg": {"effective_coordination_number": 3.81, "oxygen_bond_angstrom": 2.007, "share_of_its_oxygens_on_Si": 1.0, "share_of_its_oxygens_on_Hf": 0.5}, "Tm": {"effective_coordination_number": 5.98, "oxygen_bond_angstrom": 2.288, "share_of_its_oxygens_on_Si": 0.42, "share_of_its_oxygens_on_Hf": 0.83}}, "Si_O_Si_bridges": 42, "oxygens_on_one_Si": 13, "O_O_bonds": 0}, "structure_from_the_learned_potentials": {"cell_angstrom": [10.5, 10.5, 28.0], "elements": "O O Si Si O O O O O Si O O O Si Si Si O O Si O Si O O Si O Si O Si O O O O O O O Si Si O Si O Si Si Si O O O Si Si O Si O O O O Si O O Si O O O O O O Si O O O O O Si O Hf O O O O Hf Hf Hf O O O O O Hf O Hf O Hf O O O O Hf Hf O O Hf O O O Hf Hf Hf O O O O Hf O O Hf O O Hf Hf O O O O O O O O Hf O Hf O O O O Hf O O O Hf Hf O Hf O O Hf O O Tm O O Tm O Mg Mg O", "tags": "010111000101001111101011001110110110000000100001010000011011101101010011221212221111212121112222121211121222112221121122122111121112122122211212111111111", "positions_angstrom": [[4.548, 9.423, 6.489], [9.854, 3.509, 9.547], [1.286, 8.733, 9.098], [0.594, 2.518, 9.968], [4.465, 2.457, 14.69], [3.622, 2.264, 11.075], [8.358, 1.677, 8.659], [8.595, 7.397, 7.953], [8.01, 4.345, 7.764], [4.096, 6.547, 10.465], [7.079, 8.586, 6.0], [0.245, 1.45, 11.128], [4.397, 6.359, 8.876], [4.321, 5.8, 7.38], [6.244, 10.288, 13.231], [6.006, 2.162, 15.144], [8.798, 8.646, 10.223], [7.286, 4.263, 11.544], [7.393, 7.594, 14.071], [0.946, 1.65, 8.641], [9.303, 7.304, 9.43], [2.76, 8.645, 8.411], [5.881, 1.279, 9.885], [1.289, 4.555, 13.888], [8.089, 6.135, 5.773], [7.242, 4.876, 6.42], [7.313, 10.052, 11.994], [4.647, 2.349, 9.821], [6.7, 1.077, 14.103], [6.336, 0.711, 5.517], [3.562, 7.945, 10.922], [2.969, 5.411, 11.005], [6.229, 2.314, 7.557], [4.702, 10.488, 12.81], [2.156, 3.402, 12.987], [0.662, 1.818, 7.03], [0.393, 9.435, 6.423], [3.767, 2.085, 8.491], [6.037, 2.273, 5.959], [2.039, 2.406, 6.455], [8.977, 3.139, 8.228], [6.831, 1.205, 8.557], [0.736, 0.029, 11.685], [0.237, 0.528, 6.124], [6.647, 10.227, 7.936], [4.456, 2.57, 5.818], [3.451, 2.866, 7.074], [8.592, 9.093, 11.767], [1.895, 8.942, 5.982], [3.052, 3.767, 11.65], [9.952, 2.892, 6.946], [6.951, 3.549, 5.448], [3.434, 4.455, 7.356], [9.718, 8.455, 5.83], [8.378, 7.651, 6.365], [5.284, 3.837, 9.9], [1.618, 3.632, 10.508], [3.227, 8.516, 6.837], [9.956, 9.778, 12.3], [6.722, 6.901, 18.894], [1.987, 0.106, 12.705], [3.613, 6.975, 6.509], [0.423, 3.773, 15.05], [5.552, 6.18, 11.095], [6.135, 9.835, 6.439], [9.273, 6.07, 10.478], [0.512, 7.299, 9.275], [8.405, 7.45, 15.279], [0.296, 9.447, 8.036], [5.799, 5.492, 6.813], [5.755, 4.581, 11.296], [1.402, 9.608, 10.472], [1.524, 0.143, 21.023], [5.358, 8.897, 20.544], [6.052, 1.372, 16.568], [0.155, 0.147, 22.496], [9.473, 9.73, 17.413], [9.361, 1.892, 22.123], [1.523, 7.143, 21.022], [9.361, 8.891, 22.126], [3.772, 4.977, 16.986], [6.693, 3.603, 15.28], [1.845, 8.784, 16.914], [1.91, 1.505, 15.699], [5.404, 7.146, 22.502], [4.879, 8.784, 16.752], [8.215, 0.142, 22.551], [2.561, 0.315, 17.278], [2.635, 1.893, 20.739], [7.869, 7.046, 17.215], [3.382, 2.15, 17.796], [6.746, 6.165, 13.67], [0.156, 7.146, 22.496], [8.215, 3.643, 22.55], [4.108, 8.892, 22.127], [6.772, 7.143, 21.028], [4.09, 7.363, 15.442], [0.108, 5.399, 20.538], [3.148, 1.014, 14.254], [7.883, 1.893, 20.739], [8.757, 4.123, 13.761], [8.744, 1.883, 16.368], [8.531, 5.454, 12.476], [1.523, 3.643, 21.022], [0.01, 5.464, 18.447], [8.215, 7.142, 22.552], [5.404, 0.145, 22.5], [7.884, 5.394, 20.739], [8.865, 5.054, 17.167], [5.23, 1.776, 18.462], [7.886, 8.892, 20.74], [5.404, 3.645, 22.502], [4.107, 5.392, 22.128], [0.364, 5.367, 12.737], [9.434, 7.274, 18.43], [4.108, 1.892, 22.129], [7.874, 0.279, 17.201], [1.156, 3.814, 18.708], [0.109, 8.897, 20.539], [5.357, 5.398, 20.544], [1.436, 7.017, 18.858], [0.155, 3.644, 22.494], [2.963, 3.644, 22.55], [6.415, 8.896, 14.101], [1.372, 0.058, 18.85], [5.27, 5.578, 18.37], [5.985, 3.646, 18.697], [6.773, 0.142, 21.028], [1.032, 5.621, 16.758], [6.845, 8.951, 16.861], [6.216, 5.979, 16.59], [2.963, 0.143, 22.55], [2.6, 6.826, 16.761], [0.108, 1.898, 20.537], [2.637, 8.893, 20.736], [6.893, 0.529, 18.87], [9.36, 5.393, 22.124], [6.772, 3.643, 21.028], [5.357, 1.898, 20.544], [8.85, 3.689, 15.666], [3.803, 10.175, 15.507], [2.962, 7.143, 22.549], [0.369, 8.807, 18.434], [2.636, 5.393, 20.737], [4.322, 10.249, 18.055], [4.911, 5.314, 14.948], [4.609, 4.152, 12.4], [8.37, 7.737, 12.678], [2.062, 3.606, 16.78], [4.138, 7.368, 18.033], [0.833, 5.515, 10.779], [3.42, 9.613, 11.666], [2.538, 5.295, 14.651]]}, "structure_after_r2SCAN": {"cell_angstrom": [10.5, 10.5, 28.0], "elements": "O O Si Si O O O O O Si O O O Si Si Si O O Si O Si O O Si O Si O Si O O O O O O O Si Si O Si O Si Si Si O O O Si Si O Si O O O O Si O O Si O O O O O O Si O O O O O Si O Hf O O O O Hf Hf Hf O O O O O Hf O Hf O Hf O O O O Hf Hf O O Hf O O O Hf Hf Hf O O O O Hf O O Hf O O Hf Hf O O O O O O O O Hf O Hf O O O O Hf O O O Hf Hf O Hf O O Hf O O Tm O O Tm O Mg Mg O", "tags": "010111000101001111101011001110110110000000100001010000011011101101010011221212221111212121112222121211121222112221121122122111121112122122211212111111111", "positions_angstrom": [[4.548, 9.423, 6.489], [9.854, 3.505, 9.54], [1.286, 8.733, 9.098], [0.601, 2.526, 9.966], [4.514, 2.426, 14.62], [3.632, 2.253, 11.063], [8.358, 1.677, 8.659], [8.595, 7.397, 7.953], [8.01, 4.345, 7.764], [4.089, 6.536, 10.465], [7.079, 8.586, 6.0], [0.262, 1.467, 11.128], [4.397, 6.359, 8.876], [4.321, 5.8, 7.38], [6.268, 10.255, 13.138], [6.059, 2.112, 15.054], [8.84, 8.653, 10.176], [7.304, 4.259, 11.458], [7.448, 7.567, 13.989], [0.946, 1.65, 8.641], [9.312, 7.288, 9.424], [2.76, 8.645, 8.411], [5.885, 1.284, 9.876], [1.314, 4.525, 13.835], [8.089, 6.135, 5.773], [7.242, 4.876, 6.42], [7.313, 10.026, 11.884], [4.653, 2.35, 9.818], [6.738, 1.052, 13.978], [6.336, 0.711, 5.517], [3.513, 7.925, 10.886], [2.981, 5.398, 11.001], [6.229, 2.314, 7.557], [4.73, 10.453, 12.718], [2.157, 3.363, 12.93], [0.662, 1.818, 7.03], [0.393, 9.435, 6.423], [3.767, 2.085, 8.491], [6.037, 2.273, 5.959], [2.039, 2.406, 6.455], [8.977, 3.139, 8.228], [6.831, 1.205, 8.557], [0.735, 0.037, 11.679], [0.237, 0.528, 6.124], [6.647, 10.227, 7.936], [4.456, 2.57, 5.818], [3.451, 2.866, 7.074], [8.607, 9.084, 11.716], [1.895, 8.942, 5.982], [3.073, 3.757, 11.632], [9.952, 2.892, 6.946], [6.951, 3.549, 5.448], [3.434, 4.455, 7.356], [9.718, 8.455, 5.83], [8.378, 7.651, 6.365], [5.278, 3.842, 9.864], [1.647, 3.635, 10.453], [3.227, 8.516, 6.837], [9.949, 9.789, 12.274], [6.813, 6.828, 18.78], [1.99, 0.087, 12.683], [3.613, 6.975, 6.509], [0.46, 3.731, 14.982], [5.549, 6.184, 11.082], [6.135, 9.835, 6.439], [9.282, 6.043, 10.44], [0.512, 7.299, 9.275], [8.489, 7.392, 15.163], [0.296, 9.447, 8.036], [5.799, 5.492, 6.813], [5.773, 4.583, 11.259], [1.394, 9.621, 10.454], [1.617, 0.076, 20.912], [5.452, 8.83, 20.433], [6.124, 1.293, 16.455], [0.249, 0.08, 22.385], [9.553, 9.668, 17.302], [9.454, 1.825, 22.012], [1.617, 7.076, 20.911], [9.454, 8.824, 22.015], [3.854, 4.924, 16.876], [6.752, 3.548, 15.189], [1.919, 8.735, 16.809], [1.962, 1.456, 15.625], [5.497, 7.079, 22.391], [4.96, 8.719, 16.678], [8.309, 0.075, 22.44], [2.646, 0.26, 17.201], [2.729, 1.826, 20.628], [7.952, 6.978, 17.118], [3.472, 2.089, 17.707], [6.811, 6.127, 13.594], [0.25, 7.078, 22.386], [8.309, 3.576, 22.439], [4.202, 8.824, 22.016], [6.866, 7.076, 20.917], [4.157, 7.314, 15.359], [0.202, 5.332, 20.428], [3.198, 0.978, 14.202], [7.977, 1.826, 20.629], [8.79, 4.003, 13.648], [8.814, 1.817, 16.264], [8.56, 5.397, 12.457], [1.617, 3.576, 20.911], [0.088, 5.401, 18.347], [8.308, 7.075, 22.442], [5.498, 0.078, 22.39], [7.978, 5.327, 20.628], [8.938, 4.986, 17.063], [5.318, 1.717, 18.37], [7.98, 8.825, 20.629], [5.498, 3.578, 22.391], [4.201, 5.325, 22.017], [0.381, 5.344, 12.698], [9.522, 7.209, 18.316], [4.202, 1.824, 22.018], [7.948, 0.199, 17.1], [1.237, 3.753, 18.599], [0.203, 8.83, 20.428], [5.451, 5.33, 20.434], [1.522, 6.957, 18.737], [0.249, 3.577, 22.384], [3.057, 3.577, 22.439], [6.462, 8.863, 14.006], [1.454, -0.009, 18.747], [5.358, 5.513, 18.272], [6.065, 3.578, 18.555], [6.866, 0.075, 20.918], [1.119, 5.554, 16.664], [6.924, 8.878, 16.751], [6.294, 5.925, 16.48], [3.057, 0.075, 22.44], [2.659, 6.792, 16.693], [0.202, 1.831, 20.426], [2.73, 8.826, 20.625], [6.982, 0.459, 18.756], [9.453, 5.326, 22.013], [6.866, 3.576, 20.917], [5.451, 1.831, 20.433], [8.895, 3.612, 15.584], [3.874, 10.13, 15.411], [3.056, 7.076, 22.438], [0.44, 8.749, 18.336], [2.729, 5.326, 20.627], [4.403, 10.184, 17.953], [4.949, 5.255, 14.888], [4.636, 4.138, 12.362], [8.404, 7.719, 12.594], [2.145, 3.542, 16.691], [4.222, 7.301, 17.945], [0.854, 5.519, 10.769], [3.395, 9.564, 11.683], [2.584, 5.263, 14.537]]}, "notes_on_the_results": {"known_limit": "Where our DFT code holds a lanthanide's 4f shell in the core, it uses pslibrary's PAW files with an added f projector. That projector was set by agreement with VASP, so a repeat in VASP isn't wholly independent. "}, "run_times": ["melt and quench of 2 cells with the learned potential PET-MAD, 64 runs (153 atoms): 1,889 to 3,567 s each on 4 vCPUs (AMD EPYC, Intel Xeon).", "r²SCAN relaxation in our DFT code, 128 runs (153 atoms): 100 to 646 s each on 16 vCPUs (AMD EPYC, Intel Xeon).", "HSE06 single point in our DFT code, 4 runs (153 atoms): 414 to 759 s each on 16 vCPUs (AMD EPYC)."]}